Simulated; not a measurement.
{"formula": "Ca2Pt3Al4Ge", "space_group": "P-4m2", "property": "orbital make-up of the electronic states", "method": {"name": "r²SCAN, with Löwdin's projections of the states", "program": "our DFT code", "known_error": "In our tests on 61 crystals, our DFT code and VASP agreed within 0.05 eV on a centre and 1 point on a share nine times in ten, but another choice of orbitals often changes a share by 10 to 60% of itself, and typically moves a centre by 0.1 eV, or by 0.3 for an early metal's d and 0.7 for a metal's p."}, "notes": ["Our DFT code projects the states on free atoms' orbitals, made orthogonal by Löwdin's method, and our own script averages over energy, so counts and shares are approximate.", "A shell's centre is the mean energy of the middle 80% of its filled states, over all its element's atoms, and its marks are the means around their 10% and 90% points. Its count includes its share of the bonds, so a formally empty shell has one too.", "Energies are from the Fermi level, and states are counted down to −12 eV, or −17 for Al 3p, Ge 4s and Ge 4p. A shell may have gaps between its marks, so its centre is a mean and needn't be a level. Weight in a distant band can pull a mark far out, and the centre too.", "Densities of states are of both spins, and are converged to about 5%, except beside narrow peaks and in dips. Those at the Fermi level are averaged over about 0.1 eV, so beside a steep edge they take in its tail.", "The rest of the states lies in shells that aren't named, such as most elements' outer s, or in no orbital, as between the atoms. Most metals' empty p shells aren't projected on, so their neighbours' counts and shares take in part of that weight.", "The empty d shell of Ca is projected on for the shares, and not for the counts.", "The d shell of Ca is wide enough to take in part of the neighbours' states, so its weight at the Fermi level can be too high.", "These states are calculated without spin–orbit coupling, which would split Pt 5d."], "structure": {"cell": {"a": 4.235, "c": 10.55}, "sites": [["Ca", "2g", 0, 0.5, 0.2483], ["Pt", "1a", 0, 0, 0], ["Pt", "2g", 0, 0.5, 0.6294], ["Al", "1c", 0.5, 0.5, 0.5], ["Al", "1d", 0, 0, 0.5], ["Al", "2g", 0, 0.5, 0.8637], ["Ge", "1b", 0.5, 0.5, 0]], "relaxed_in": "r²SCAN", "starting_structure": "a calculated one from the Alexandria database"}, "values": {"filled_shells": {"Pt 5d": {"electrons_per_atom": 9.2, "centre_eV": -3.87, "lower_mark_eV": -5.2, "upper_mark_eV": -2.3}, "Al 3p": {"electrons_per_atom": 2.3, "centre_eV": -3.57, "lower_mark_eV": -7.7, "upper_mark_eV": -0.5}, "Ge 4s": {"electrons_per_atom": 1.4, "centre_eV": -8.83, "lower_mark_eV": -11.0, "upper_mark_eV": -2.1}, "Ge 4p": {"electrons_per_atom": 3.1, "centre_eV": -3.79, "lower_mark_eV": -7.1, "upper_mark_eV": -0.9}}, "states_at_the_fermi_level_per_eV_per_atom": 0.42, "mean_states_per_eV_per_atom_in_ranges_from_the_fermi_level": {"−1.5 to 0 eV": 0.38, "−0.3 to 0 eV": 0.44, "0 to 0.3 eV": 0.44, "0 to 1.5 eV": 0.38}, "shares_at_the_fermi_level_percent": {"Al 3p": 41, "Ca 3d": 19, "Pt 5d": 15, "Ge 4p": 6, "Ge 4s": 2, "the rest": 17}, "states_at_the_fermi_level_per_eV_per_atom_of_its_element": {"Ca 3d": 0.4, "Pt 5d": 0.22, "Al 3p": 0.43, "Ge 4s": 0.079, "Ge 4p": 0.25}}, "ground_state": {"method": "r²SCAN", "program": "our DFT code", "energy_above_hull_meV_per_atom": 89, "magnetic_order": "none"}, "notes_on_the_results": {"notes": ["Within 1.5 eV of the Fermi level the density of states, per eV and atom and averaged over about 0.1 eV, is highest (0.46) at −0.10 eV. Within 1.5 eV of the Fermi level it is lowest (0.26) at the upper end of that range."]}, "run_times": {"this_property": ["Our DFT code, r²SCAN single point with density of states, 2 runs (10 atoms, 324 k-points, 1,792-point k-mesh for the density of states): 25 to 29 s each on 16 vCPUs (AMD EPYC).", "Of these, the runs added for the analysis of the shells (methods run: r²SCAN) used 7.7 vCPU-minutes.", "Of these, the runs added for the analysis of the Fermi level (methods run: r²SCAN) used 6.7 vCPU-minutes.", "A calculation may also rest on runs that weren't added for it."]}}